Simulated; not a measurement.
{"material": "amorphous Si₇₂Ca₁₇Al₁₁ oxynitride with 59% N", "nominal_atomic_percent": {"Al": 4.64, "Ca": 7.17, "N": 34.11, "O": 23.71, "Si": 30.37}, "how_its_cells_were_made": "The learned potential PET-MAD-S 1.6 cooled 6 melts of about 100 atoms (starting temperature 3700 to 4200 K) at 82 to 92 K/ps, with its pressure corrected to DFT's, to 45% of their starting temperature, and then to 300 K in a few ps. VASP, in r²SCAN+rVV10 without spin, then relaxed each glass's atoms and volume at 0 K. Springs kept the hot anions from pairing. So fast a quench leaves more disorder than a real glass has, and the composition may really crystallise or unmix.", "cell": "Number 6 of 6. One cell's values scatter about the glass's.", "atoms_in_the_cell": {"Al": 5, "Ca": 7, "N": 33, "O": 23, "Si": 29}, "structure": {"method": "A learned potential's quench, last relaxed in r²SCAN+rVV10 by our DFT code.", "cubic_cell_side_angstrom": 10.56, "positions_angstrom": {"Al": [[6.86, 4.09, 8.1], [8.38, 5.7, 3.44], [1.67, 5.17, 8.63], [5.98, 1.69, 2.96], [10.07, 0.74, 8.42]], "Ca": [[8.03, 9.14, 6.83], [0.46, 4.33, 0.78], [8.55, 1.73, 0.56], [2.85, 0.77, 9.51], [1.72, 2.61, 6.26], [5.48, 1.23, 6.97], [1.66, 6.96, 4.06]], "N": [[6.03, 0.91, 9.28], [6.99, 2.98, 6.42], [1.16, 2.81, 4.03], [3.34, 9.11, 1.41], [8.78, 0.77, 7.2], [1.6, 9.01, 9.75], [2.85, 4.58, 7.32], [0.51, 8.95, 1.72], [5.34, 3.6, 8.98], [2.13, 0.56, 3.16], [2.8, 4.97, 4.55], [5.6, 9.11, 6.21], [7.47, 0.54, 2.56], [8.33, 8.72, 1.25], [7.55, 5.39, 5.14], [10.18, 2.47, 2.07], [3.25, 8.87, 4.01], [4.68, 4.62, 1.21], [6.42, 2.61, 1.13], [2.61, 4.03, 9.81], [10.32, 4.99, 9.02], [5.94, 8.88, 3.21], [9.63, 7.74, 9.04], [4.86, 0.64, 4.28], [9.02, 1.87, 4.6], [9.61, 10.24, 9.93], [9.73, 4.61, 4.17], [7.52, 5.93, 8.42], [2.42, 3.18, 1.96], [7.09, 8.74, 9.21], [1.41, 0.64, 0.83], [6.05, 3.41, 3.62], [9.59, 3.52, 6.77]], "O": [[5.93, 9.85, 0.83], [1.22, 0.57, 7.86], [8.11, 3.32, 9.13], [9.47, 9.71, 3.68], [0.61, 8.87, 7.05], [3.17, 9.11, 7.34], [3.37, 6.87, 10.49], [7.37, 10.38, 5.03], [1.29, 5.43, 2.49], [9.63, 6.22, 6.7], [4.48, 6.92, 2.31], [5.1, 7.24, 8.08], [3.66, 6.92, 6.02], [10.43, 2.3, 9.22], [9.39, 7.16, 3.21], [3.5, 2.09, 7.79], [5.92, 6.75, 10.55], [5.11, 4.65, 6.01], [4.09, 2.11, 0.22], [1.63, 6.84, 8.3], [4.32, 9.32, 9.55], [2.36, 0.3, 5.69], [7.38, 5.19, 2.07]], "Si": [[8.46, 0.42, 3.93], [8.63, 8.81, 10.05], [6.18, 4.07, 2.02], [8.55, 2.15, 6.28], [6.41, 7.08, 9.03], [0.48, 9.92, 0.24], [1.3, 1.88, 2.36], [1.98, 9.94, 2.01], [5.63, 2.32, 10.16], [1.85, 9.95, 6.92], [3.7, 3.59, 8.44], [5.83, 9.78, 4.69], [0.73, 8.1, 8.55], [6.42, 4.1, 5.17], [3.23, 10.55, 4.29], [4.3, 8.46, 2.75], [1.99, 4.19, 3.34], [5.86, 9.9, 9.78], [9.22, 6.19, 8.34], [4.41, 8.1, 6.85], [10.05, 3.0, 3.72], [3.61, 5.27, 5.93], [4.61, 6.26, 0.84], [6.97, 9.55, 1.99], [3.15, 8.48, 10.39], [9.59, 8.57, 2.47], [3.43, 3.56, 0.69], [9.13, 4.93, 5.73], [9.62, 3.52, 8.53]]}}, "density": {"method": "The volume that VASP's r²SCAN+rVV10 gave after the learned potential's quench.", "known_error": "It was 4% from the measured density (root mean square) in 45 oxide glasses and dense films.", "g_per_cm3": 2.9}, "thermal_conductivity": {"method": "Calculated by the harmonic theory of Allen and Feldman, in r²SCAN+rVV10 without spin, by our plane-wave PAW DFT code. That relaxed the cell's atoms again at its volume, to 0.003 eV/Å, and found its force constants by perturbation theory, at 500 eV and Γ. They were interpolated to 4×4×4 wavevectors, with the long-ranged forces of the Born charges. A mode's diffusivity sums its couplings to the others by the heat flux, and we gave that sum's delta function a Gaussian's standard deviation of 1.7 meV, which is four spacings of the lower half of the modes. The modes have Bose–Einstein statistics, and the structure is frozen at every temperature. Anharmonicity, the long free paths of sound waves, any electrons' heat and a film's interfaces are left out.", "known_error": "It usually reads low, and it failed its check on films. For about 55 bulk oxide glasses at room temperature, it gave a median 0.8 of the measured value, and 0.65 to 1.1 for eight in ten. About a quarter of those were measured as diffusivities, which we multiplied by our own heat capacities. For 19 oxide and nitride films the median was 0.8 too, but that range was 0.5 to 1.6, and it predicted the changes between one laboratory's films no better than assuming none. In–Zn and In–Ga–Zn oxides read 0.45 to 0.75, and no oxide of Hf or Zr could be checked. Other temperatures are nearly unchecked, and the cold values can be much lower still, as Si₃N₄'s was at 100 K.", "at_300_k_w_per_m_k": 1.04, "along_x_y_and_z_at_300_k_w_per_m_k": [1.04, 0.98, 1.09], "by_temperature_w_per_m_k": {"100 K": 0.429, "150 K": 0.653, "200 K": 0.819, "250 K": 0.943, "300 K": 1.04, "400 K": 1.16, "500 K": 1.24, "600 K": 1.29}}, "dielectric_response": {"method": "Perturbation theory in r²SCAN+rVV10 by our DFT code, on a shifted 2×2×2 mesh, with the ions' part from the harmonic modes at Γ. One soft mode can dominate that part in a cell.", "known_error": "These weren't themselves checked against measurements. In 356 oxide cells both constants were a median 2% above those of a method in VASP, whose static constant erred by about 25% against measured oxides. That one was 1.6 to 1.8 times too high for five of nine films with much La or Zr, and only 0.4 to 0.6 of the four highest measured constants, those of Nb₂O₅, SrTa₂O₆, LaLuO₃ and a bismuth borate.", "electronic_dielectric_constant": 3.43, "static_dielectric_constant": 8.9, "mean_born_charges_e": {"Al": 2.68, "Ca": 2.4, "N": -2.31, "O": -1.96, "Si": 3.14}}, "run_times": ["r²SCAN+rVV10 relaxation, perturbation theory with a field and Allen–Feldman sums in our DFT code (97 atoms): 369 s on 16 vCPUs (AMD EPYC)."]}